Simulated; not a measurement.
{"formula": "ZrPt5Al", "space_group": "P4/mmm", "property": "relaxed structure and formation energy", "method": {"name": "r²SCAN", "program": "our DFT code", "known_error": "On alloys and other crystals with few anions or none in our tests, it missed measured formation enthalpies by 0.05 eV per atom and volumes by 1.5% on average. Its competing phases and elements may have used any of our builds. Put on one zero, their energies agreed within 0.13 meV per atom in nine of ten, but about one magnetic run in fifty ended in another state."}, "notes": ["A learned potential took the relaxation's first steps, and DFT finished it. No distortion of lower symmetry was looked for, except any that an order of spins or orbitals brings, so the crystal may be unstable against one.", "The values with spin–orbit coupling rest on a further run, with no atom moved. All the others leave it out. In our tests on six compounds, our DFT code and VASP differed by 0.01 eV per atom on average in the coupling's effect on the formation energy.", "The hull is built from a list of measured and predicted phases of these elements, in the same method. Most of those were relaxed by a learned potential and then loosely by DFT, which in a few left the potential's cell as it was.", "In our tests the cohesive energies of 22 transition metals missed by 0.4 eV per atom on average, and a compound carries its elements' errors in proportion.", "The states at the Fermi level are averaged over about 0.1 eV.", "A label such as Pt1 counts that element's sites, in the structure's order.", "The formation energy is relative to ω-Zr (lower in r²SCAN than its usual form), fcc Pt and fcc Al.", "Our list of phases has no other structure of this formula, so none was compared."], "values": {"formation_energy_eV_per_atom": -1.014, "energy_above_hull_meV_per_atom": 13, "cohesive_energy_eV_per_atom": 6.4, "band_gap_eV": 0.0, "states_at_fermi_level_per_eV_per_atom": 0.27, "unenhanced_sommerfeld_coefficient_mJ_per_K2_per_mol_of_atoms": 0.63, "density_g_per_cm3": 15.97, "volume_Å3_per_atom": 16.24, "magnetic_order": "none", "formation_energy_with_spin_orbit_eV_per_atom": -0.972, "band_gap_with_spin_orbit_eV": 0.0, "states_at_fermi_level_with_spin_orbit_per_eV_per_atom": 0.31, "dimensions_of_bonding": 3, "is_polar": false, "nearest_neighbours_Å": {"Pt–Al": 2.52, "Zr–Pt": 2.83}, "neighbours": {"Zr": "12 Pt (4 at 2.83 and 8 at 2.84 Å) [cuboctahedron]", "Pt1": "4 Zr at 2.83 Å and 8 Pt at 2.84 Å [cuboctahedron]", "Pt2": "2 Al at 2.52 Å (105° apart), 7 Pt (4 at 2.83, 2 at 2.84 and 1 at 3.05 Å) and 2 Zr at 2.84 Å", "Al": "8 Pt at 2.52 Å [cube]"}, "lowest_mixture_of_other_formulas": [{"formula": "ZrPt3", "space_group": "P6_3/mmc", "share_of_atoms": 0.571, "formation_energy_eV_per_atom": -1.119, "structure_is_from": "the Materials Project"}, {"formula": "Pt2Al", "space_group": "Pmma", "share_of_atoms": 0.429, "formation_energy_eV_per_atom": -0.906, "structure_is_from": "the Materials Project"}], "energy_above_that_mixture_meV_per_atom": 13}, "structure": {"cell": {"a": 4.004, "c": 7.091}, "sites": [["Zr", "1a", 0, 0, 0], ["Pt", "1c", 0.5, 0.5, 0], ["Pt", "4i", 0, 0.5, 0.2848], ["Al", "1d", 0.5, 0.5, 0.5]], "relaxed_in": "r²SCAN", "before_relaxation": {"source": "a calculated one from the Alexandria database", "space_group": "P4/mmm", "cell": {"a": 4.037, "c": 7.138}, "sites": [["Zr", "1a", 0, 0, 0], ["Pt", "1c", 0.5, 0.5, 0], ["Pt", "4i", 0, 0.5, 0.2845], ["Al", "1d", 0.5, 0.5, 0.5]]}}, "notes_on_the_results": {"notes": ["No lower state came from starting with parallel spins."]}, "run_times": {"relaxation_and_ground_state": ["The learned potential PET-MAD, first guess at the structure, which DFT may not use (7 atoms): 13 s on 4 vCPUs (AMD EPYC).", "Our DFT code, r²SCAN single point, 5 runs (7 atoms): from 5 s (294 k-points, light settings) to 20 s (294 k-points, spin-polarised, light settings) on 4 vCPUs (Intel Xeon), summing to 54 s.", "Our DFT code, r²SCAN relaxation (7 atoms, 384 k-points, 6 steps): 12 s on 4 vCPUs (Intel Xeon).", "Our DFT code, r²SCAN single point with band energies (7 atoms, 384 k-points, bands at 175 k-points): 10 s on 4 vCPUs (Intel Xeon).", "Our DFT code, r²SCAN single point with density of states (7 atoms, 196 k-points, 1,568-point k-mesh for the density of states): 7 s on 4 vCPUs (Intel Xeon).", "Our DFT code, r²SCAN+SOC single point with density of states (7 atoms, 196 k-points, 1,568-point k-mesh for the density of states): 35 s on 16 vCPUs (Intel Xeon).", "Together these used 16 vCPU-minutes."]}}